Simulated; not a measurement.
{"formula": "Mg3MnAu12", "space_group": "P4/mmm", "property": "magnetic ground state among collinear orders", "method": {"name": "r²SCAN", "program": "dft", "known_error": "On metals of V to Ni other than oxides and halides in our tests, it told rightly whether a magnet has a net moment or is an antiferromagnet in 82 of 96, made strong magnets' net moments 14% too large on average, and gave moments to 13 of 22 that have no magnetic order. Its competing phases and elements may have used any of our builds. Put on one zero, their energies agreed within 0.13 meV per atom in nine of ten, but about one magnetic run in fifty ended in another state."}, "notes": ["The moments are spins alone, and a site's is that within a sphere whose radius is about 0.4 of its atom's shortest bond.", "The values with spin–orbit coupling rest on a further run, with no atom moved and the spins started along c. All the others leave it out.", "Plain r²SCAN's moments in the antiferromagnetic metals that we tested were about right where the measured ones are large, but 1 to 2 μB too high where those are about 2 μB or less. Plain r²SCAN also gives moments, small or large, to many metals that have no magnetic order."], "caution": "Some of these results are doubtful; see the notes after them.", "structure": {"cell": {"a": 4.101, "c": 16.401}, "sites": [["Mg", "1a", 0, 0, 0], ["Mg", "2g", 0, 0, 0.2507], ["Mn", "1b", 0, 0, 0.5], ["Au", "1c", 0.5, 0.5, 0], ["Au", "1d", 0.5, 0.5, 0.5], ["Au", "2h", 0.5, 0.5, 0.251], ["Au", "4i", 0, 0.5, 0.1254], ["Au", "4i", 0, 0.5, 0.3762]], "relaxed_in": "r²SCAN", "starting_structure": "a calculated one from the Alexandria database"}, "values": {"magnetic_order": "antiferromagnetic", "kind_of_order_is_decided_in_this_method": true, "net_moment_μB_per_formula_unit": 0.0, "site_moments_μB": {"Mn": [4.4, -4.4]}, "with_spin_orbit": {"sizes_of_spin_moments_μB": {"Mn": 4.4}}, "without_it_on_the_same_k_points": {"sizes_of_spin_moments_μB": {"Mn": 4.4}}, "list_of_orders": [{"order": "the ground state's order (spins opposed in half of the Mn–Mn pairs at 4.12 Å and none at 16.25 Å)", "energy_meV_per_magnetic_atom": -24}, {"order": "spins opposed in half of the Mn–Mn pairs at 4.12 Å and all at 16.25 Å", "energy_meV_per_magnetic_atom": -18.5}, {"order": "spins opposed in none of the Mn–Mn pairs at 4.12 Å and all at 16.25 Å", "energy_meV_per_magnetic_atom": -1.5}, {"order": "parallel spins", "energy_meV_per_magnetic_atom": 0}, {"order": "spins opposed in all of the Mn–Mn pairs at 4.12 Å and none at 16.25 Å", "energy_meV_per_magnetic_atom": 21}]}, "ground_state": {"method": "r²SCAN", "program": "dft", "energy_above_hull_meV_per_atom": 27}, "notes_on_the_results": {"notes": ["By their coarse meshes of k-points, the list's energies can be several meV off.", "Spins are opposed in half of the Mn–Mn pairs at 4.10 Å and in all at 5.80 Å. The spins form alternating (100) layers, 4.1 Å apart.", "This is the lowest state found from six collinear starts. The list's distances and energies, per Mn, are from rougher runs with fewer k-points, on the structure relaxed from parallel spins. With the two compared states relaxed and with the full k-points, this state lies 21 meV per Mn below parallel spins. The list leaves out further states, from +27 up."]}}